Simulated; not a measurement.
{"material": "amorphous Hf₄₀Zr₄₀Ba₂₀ oxide", "nominal_atomic_percent": {"Ba": 7.14, "Hf": 14.29, "O": 64.29, "Zr": 14.29}, "how_its_cells_were_made": "The learned potential PET-MAD-S 1.6 cooled 6 melts of about 98 atoms (starting temperature 4300 to 4500 K) at 96 to 99 K/ps, with its pressure corrected to DFT's, to 45% of their starting temperature, and then to 300 K in a few ps. VASP, in r²SCAN+rVV10 without spin, then relaxed each glass's atoms and volume at 0 K. Springs kept the hot anions from pairing. So fast a quench leaves more disorder than a real glass has, and the composition may really crystallise or unmix.", "cell": "Number 2 of 6. One cell's values scatter about the glass's.", "atoms_in_the_cell": {"Ba": 7, "Hf": 14, "O": 63, "Zr": 14}, "structure": {"method": "A learned potential's quench, last relaxed in r²SCAN+rVV10 by our DFT code.", "cubic_cell_side_angstrom": 11.226, "positions_angstrom": {"Ba": [[8.34, 3.42, 7.74], [0.91, 5.43, 9.31], [11.14, 3.48, 1.47], [1.61, 6.73, 5.15], [3.8, 3.67, 7.07], [5.49, 5.38, 3.56], [3.69, 3.36, 0.05]], "Hf": [[4.56, 9.03, 3.99], [3.99, 6.85, 8.22], [8.44, 7.1, 9.98], [7.89, 4.45, 0.78], [6.89, 7.16, 6.25], [4.06, 9.05, 10.56], [8.28, 2.17, 3.82], [5.62, 6.26, 10.87], [9.04, 10.87, 6.94], [10.74, 10.99, 3.6], [9.41, 1.06, 10.65], [2.47, 6.52, 1.69], [0.34, 9.61, 0.31], [7.95, 9.24, 4.04]], "O": [[8.61, 2.79, 0.15], [6.05, 10.47, 4.53], [8.55, 7.01, 3.39], [0.23, 10.91, 9.78], [10.02, 6.52, 8.98], [6.28, 7.94, 4.42], [4.34, 10.13, 2.32], [2.92, 8.36, 8.92], [8.14, 4.01, 2.87], [6.53, 1.51, 2.93], [8.52, 8.48, 5.87], [8.63, 0.8, 8.83], [1.58, 4.03, 5.04], [3.24, 9.55, 5.29], [9.55, 3.31, 5.07], [8.9, 11.01, 4.81], [10.24, 6.0, 5.93], [5.8, 9.84, 11.21], [9.73, 8.2, 0.29], [9.46, 5.64, 0.75], [7.14, 2.0, 5.56], [11.01, 2.24, 10.29], [0.84, 1.45, 4.36], [5.64, 1.49, 8.91], [7.47, 0.33, 0.04], [7.43, 5.41, 5.58], [0.54, 10.19, 5.11], [2.01, 10.9, 7.75], [4.65, 10.28, 9.01], [10.51, 1.07, 6.93], [4.33, 1.01, 0.75], [0.71, 8.27, 10.16], [4.48, 3.11, 4.59], [7.83, 7.08, 7.99], [7.39, 5.3, 10.12], [5.4, 7.72, 9.51], [7.15, 9.82, 2.28], [3.35, 0.83, 3.86], [10.16, 9.51, 7.78], [0.87, 7.81, 1.76], [3.01, 4.76, 2.74], [1.74, 5.19, 0.46], [9.77, 9.22, 2.96], [4.24, 0.83, 6.42], [4.98, 6.8, 6.53], [7.18, 7.39, 0.45], [11.19, 3.39, 7.81], [2.48, 10.07, 0.16], [7.14, 10.48, 7.39], [10.85, 5.62, 3.18], [0.86, 10.71, 2.09], [3.93, 7.23, 0.48], [3.6, 7.37, 3.31], [7.97, 9.17, 9.76], [2.58, 5.74, 7.41], [0.67, 7.73, 7.25], [9.81, 10.71, 0.58], [4.45, 5.27, 9.45], [5.86, 4.75, 1.05], [2.16, 2.17, 1.86], [1.88, 1.9, 6.72], [2.59, 2.03, 9.28], [9.76, 1.41, 2.8]], "Zr": [[5.47, 1.14, 4.86], [5.93, 0.13, 1.5], [10.12, 7.17, 2.06], [0.2, 2.81, 5.89], [0.99, 9.26, 8.49], [2.77, 0.22, 1.84], [6.67, 10.88, 9.26], [0.71, 1.48, 8.61], [2.14, 0.07, 5.56], [2.67, 2.97, 3.71], [3.86, 0.71, 8.36], [8.08, 9.44, 0.53], [9.89, 7.51, 7.21], [9.2, 5.32, 4.38]]}}, "density": {"method": "The volume that VASP's r²SCAN+rVV10 gave after the learned potential's quench.", "known_error": "It was 4% from the measured density (root mean square) in 45 oxide glasses and dense films.", "g_per_cm3": 6.74}, "thermal_conductivity": {"method": "Calculated by the harmonic theory of Allen and Feldman, in r²SCAN+rVV10 without spin, by our plane-wave PAW DFT code. That relaxed the cell's atoms again at its volume, to 0.003 eV/Å, and found its force constants by perturbation theory, at 500 eV and Γ. They were interpolated to 4×4×4 wavevectors, with the long-ranged forces of the Born charges. A mode's diffusivity sums its couplings to the others by the heat flux, and we gave that sum's delta function a Gaussian's standard deviation of 1 meV, which is four spacings of the lower half of the modes. The modes have Bose–Einstein statistics, and the structure is frozen at every temperature. Anharmonicity, the long free paths of sound waves, any electrons' heat and a film's interfaces are left out.", "known_error": "It usually reads low, and it failed its check on films. For about 55 bulk oxide glasses at room temperature, it gave a median 0.8 of the measured value, and 0.65 to 1.1 for eight in ten. About a quarter of those were measured as diffusivities, which we multiplied by our own heat capacities. For 19 oxide and nitride films the median was 0.8 too, but that range was 0.5 to 1.6, and it predicted the changes between one laboratory's films no better than assuming none. In–Zn and In–Ga–Zn oxides read 0.45 to 0.75, and no oxide of Hf or Zr could be checked. Other temperatures are nearly unchecked, and the cold values can be much lower still, as Si₃N₄'s was at 100 K.", "cautions": ["Some of these results are doubtful; see the notes after them."], "at_300_k_w_per_m_k": 0.704, "along_x_y_and_z_at_300_k_w_per_m_k": [0.781, 0.647, 0.684], "by_temperature_w_per_m_k": {"100 K": 0.367, "150 K": 0.495, "200 K": 0.589, "250 K": 0.656, "300 K": 0.704, "400 K": 0.762, "500 K": 0.795, "600 K": 0.814}, "notes_on_the_results": {"cautions": ["In this cell, some interpolated modes away from Γ are imaginary, and are left out."]}}, "dielectric_response": {"method": "Perturbation theory in r²SCAN+rVV10 by our DFT code, on a shifted 2×2×2 mesh, with the ions' part from the harmonic modes at Γ. One soft mode can dominate that part in a cell.", "known_error": "These weren't themselves checked against measurements. In 356 oxide cells both constants were a median 2% above those of a method in VASP, whose static constant erred by about 25% against measured oxides. That one was 1.6 to 1.8 times too high for five of nine films with much La or Zr, and only 0.4 to 0.6 of the four highest measured constants, those of Nb₂O₅, SrTa₂O₆, LaLuO₃ and a bismuth borate.", "electronic_dielectric_constant": 4.08, "static_dielectric_constant": 22.7, "mean_born_charges_e": {"Ba": 2.85, "Hf": 4.82, "O": -2.46, "Zr": 4.84}}, "run_times": ["r²SCAN+rVV10 relaxation, perturbation theory with a field and Allen–Feldman sums in our DFT code (98 atoms): 734 s on 16 vCPUs (AMD EPYC)."]}